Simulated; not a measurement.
{"formula": "SrRhPF", "space_group": "P4/nmm", "property": "band gap", "method": {"name": "HSE06, without phonons or spin–orbit coupling", "program": "dft", "known_error": "In our tests HSE06 left no gap in two magnets that are measured to have one of about 1 eV or more."}, "notes": ["The calculation keeps the crystal's symmetry, so it could miss a gap that needs orbitals or charges to order, or atoms to pair.", "Spin–orbit coupling, which is left out, can open a gap in a partly filled 4d or 5d shell.", "An atomic sphere holds only a third to three quarters of a 4d or 5d ion's spin."], "caution": "The crystal's structure or ground state is in some doubt; see the notes after the results.", "values": {"band_gap_eV": 0.0, "sizes_of_the_largest_moments_within_atomic_spheres_μB": {"Rh": 0.33}}, "structure": {"origin_choice": 2, "cell": {"a": 4.033, "c": 8.614}, "sites": [["Sr", "2c", 0.25, 0.25, 0.3354], ["Rh", "2a", 0.75, 0.25, 0], ["P", "2c", 0.25, 0.25, 0.8598], ["F", "2b", 0.75, 0.25, 0.5]], "relaxed_in": "r²SCAN", "starting_structure": "a calculated one from the Alexandria database"}, "ground_state": {"method": "r²SCAN", "program": "dft", "energy_above_hull_meV_per_atom": 7, "band_gap_eV": 0.0, "magnetic_order": "ferromagnetic", "kind_of_order_is_decided_in_this_method": false}, "notes_on_the_results": {"notes": ["Neither spin has a gap at the Fermi level in HSE06.", "The remaining notes are on the crystal's structure and ground state.", "The magnetic order is undecided, since the lowest states are too close to rank with confidence. DFT often gives a metal weak moments that the real one lacks, so this one's may not be real."]}, "run_times": {"this_property": ["HSE06 single point with band energies (8 atoms, 128 k-points, bands at 6 k-points, spin-polarised): 37 s on 16 vCPUs (AMD EPYC).", "PBEsol+U single point (8 atoms, 16 k-points, spin-polarised): 6 s on 4 vCPUs (Intel Xeon).", "HSE06 single point (8 atoms, 128 k-points, spin-polarised): 21 s on 16 vCPUs (AMD EPYC).", "Together these used 16 vCPU-minutes."]}}